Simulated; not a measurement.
{"formula": "BiCrF5", "space_group": "C2/c", "property": "refractive index and optical absorption", "method": {"name": "r²SCAN+U by independent particles, moved to HSE06's gap, without excitons, local fields, phonons or spin–orbit coupling", "program": "dft", "known_error": "We have no test on magnets, and in our tests on 54 other crystals with direct gaps over 1.2 eV, it missed the refractive index measured below the gap by 3% on average."}, "notes": ["In a magnet one shift for all transitions is crude, and those within an ion's own shell, which colour many such crystals, are missing. If p, d or f levels of Bi form a band edge, spin–orbit coupling mixes them, which can brighten a weak or forbidden transition, though not one that parity forbids, and can shrink the spread between polarisations.", "Spin–orbit coupling, which is left out, narrows the band gap by an estimated 0.61 eV, and may move the onsets by as much. A solar cell's efficiency could be far from this one.", "The onsets share the error of HSE06's gap. In our tests on 44 magnetic insulators of 3d metals, HSE06 missed the measured gap, mostly an edge of absorption, by 0.7 eV on average, and was usually too wide.", "The remaining notes are on the crystal's structure and ground state.", "In our tests on five chlorides and bromides, the gap in r²SCAN with a U was up to 1.5 eV too narrow. We have tested no fluoride, whose gap may be several eV too narrow.", "With spin–orbit coupling a gap in r²SCAN+U is usually too narrow, so it needn't be nearer the real one than the gap without.", "r²SCAN+U can choose the wrong magnetic order, or give one to a crystal that really has none."], "structure": {"cell": {"a": 9.121, "b": 7.379, "c": 7.493, "beta": 113.82}, "sites": [["Bi", "4e", 0, 0.4485, 0.25], ["Cr", "4a", 0, 0, 0], ["F", "4e", 0, 0.0986, 0.25], ["F", "8f", 0.0011, 0.3264, 0.945], ["F", "8f", 0.2351, 0.0117, 0.6198]], "relaxed_in": "r²SCAN+U (U = 1 eV on Cr)", "starting_structure": "a calculated one from the Alexandria database"}, "values": {"refractive_index_at_long_wavelengths": 1.62, "electronic_permittivity": 2.64, "refractive_index_at_589_nm": 1.65, "refractive_index_at_589_nm_by_polarisation": {"at 31° from c": 1.64, "at 55° from a": 1.64, "along b": 1.69}, "birefringence_at_long_wavelengths": 0.035, "birefringence_at_589_nm": 0.055, "abbe_number": 26, "onset_of_direct_absorption_at_1_per_μm_eV": 3.63, "onset_above_band_gap_eV": 0.15, "onset_of_direct_absorption_at_10_per_μm_eV": 4.23, "direct_absorption_at_589_nm_per_μm": 0, "efficiency_of_an_ideal_solar_cell_0.5_μm_thick_by_direct_absorption_percent": 0.8}, "ground_state": {"method": "r²SCAN+U", "program": "dft", "energy_above_hull_meV_per_atom": 136, "magnetic_order": "antiferromagnetic"}, "notes_on_the_results": {"notes": ["Every transition is moved up by 1.34 eV, which makes the least direct gap 3.48 eV, as in HSE06. That is also its band gap.", "The transition across r²SCAN+U's least direct gap is forbidden or nearly so: its Kane energy 2|p|²/m is under 0.01 eV. No transition at that point up to 3.0 eV higher has a mean Kane energy of 1 eV.", "Some polarisation reaches 1 per μm at 3.60 eV, and at 3.77 eV all of them do, a spread of 0.17 eV. The first polarisation lies at 7° from b and the last along c, 88° apart.", "Up to 10 eV, the mean ε₂, smoothed by 0.1 eV, has peaks of 0.91 at 4.5 eV, 2.8 at 8.1 eV, 2.7 at 8.7 eV and 3.2 at 9.8 eV."]}, "run_times": {"this_property": ["HSE06 single point with band energies (28 atoms, 18 k-points, bands at 8 k-points, spin-polarised): 66 s on 16 vCPUs (AMD EPYC).", "r²SCAN+U single point with independent-particle optics (28 atoms, 96 k-points, 242 bands, k·p interpolation between the k-points, spin-polarised): 3.2 min on 16 vCPUs (AMD EPYC).", "r²SCAN+U single point with independent-particle optics (28 atoms, 96 k-points, 1 k-point for the optics, 62 empty bands, spin-polarised): 72 s on 16 vCPUs (AMD EPYC).", "Together these used 89 vCPU-minutes."]}}